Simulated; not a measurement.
{"formula": "Zr2N2Se", "space_group": "Immm", "property": "electric field gradients and quadrupole couplings", "method": {"name": "r²SCAN", "program": "dft", "known_error": "In our tests on 74 crystals, 83 quadrupole couplings of various elements lay typically 10% from the measured ones, and within 25% four times in five, though small ones can be far off."}, "notes": ["The gradients are for atoms at rest. Vzz is the tensor's principal value of largest size. A coupling is the size of eQVzz/h, for the isotope's tabulated quadrupole moment Q (Stone, IAEA, INDC(NDS)-0833, 2021).", "The remaining notes are on the crystal's structure and ground state.", "The gap in r²SCAN is typically 20 to 30% too narrow, by our tests."], "caution": "The crystal's structure or ground state is in some doubt; see the notes after the results.", "values": {"sites": {"Zr": {"Vzz_1e21_V_per_m2": 9.96, "asymmetry": 0.36, "isotope": "91Zr", "quadrupole_coupling_size_MHz": 42.4, "highest_NQR_line_MHz": 12.4}, "N": {"Vzz_1e21_V_per_m2": 0.52, "asymmetry": 0.52, "Vzz_axis": "along c", "isotope": "14N", "quadrupole_coupling_size_MHz": 0.256, "highest_NQR_line_MHz": 0.225}, "Se": {"Vzz_1e21_V_per_m2": -6.97, "asymmetry": 0.51}}}, "structure": {"cell": {"a": 3.626, "b": 4.123, "c": 12.031}, "sites": [["Zr", "4i", 0, 0, 0.1768], ["N", "4j", 0.5, 0, 0.2724], ["Se", "2b", 0, 0.5, 0.5]], "relaxed_in": "r²SCAN", "starting_structure": "a calculated one from the Alexandria database"}, "ground_state": {"method": "r²SCAN", "program": "dft", "energy_above_hull_meV_per_atom": 53, "magnetic_order": "none"}, "notes_on_the_results": {"notes": ["By Löwdin's projections, N's p orbital along the axis of Vzz holds 1.44 electrons, and the two across it 1.40 each on average. These counts move charge from anions to cations, so they compare only between sites with like neighbours, and to about 0.03 electron. In our tests an imbalance of under 0.2 electron followed the gradient poorly.", "The remaining notes are on the crystal's structure and ground state.", "The crystal lies 53 meV per atom above another structure of this formula, one from the Materials Project in space group P6_3/mmc."]}, "run_times": {"this_property": ["r²SCAN single point with electric field gradients (5 atoms, 405 k-points): 8 s on 4 vCPUs (Intel Xeon).", "r²SCAN single point (5 atoms, 405 k-points): 19 s on 4 vCPUs (Intel Xeon).", "Together these used 1.8 vCPU-minutes."]}}